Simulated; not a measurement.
{"formula": "Sc2TiSe4", "space_group": "C2/m", "property": "electric field gradients and quadrupole couplings", "method": {"name": "r²SCAN", "program": "dft", "known_error": "In our tests on 74 crystals, none a known magnet or with a U, 83 quadrupole couplings lay typically 10% from the measured ones, but small ones can be far off, and in four salts with nearly degenerate d orbitals Fe's Mössbauer splittings were mostly 1.6 to 3 times too large."}, "notes": ["The gradients are for atoms at rest. Vzz is the tensor's principal value of largest size. A coupling is the size of eQVzz/h, for the isotope's tabulated quadrupole moment Q (Stone, IAEA, INDC(NDS)-0833, 2021). A site's number counts its element's sites in the structure's order.", "The gradients are those of the magnetic state, whose order, uneven filling of the orbitals or slight distortion can give a site a gradient or an asymmetry that the structure's symmetry forbids. Where it makes a site's atoms differ, the largest is given. An NQR line leaves out the hyperfine field of that order, which would split it.", "The remaining notes are on the crystal's structure and ground state.", "r²SCAN can choose the wrong magnetic order, or give one to a crystal that really has none."], "caution": "Some of these results are doubtful; see the notes after them.", "values": {"sites": {"Sc": {"Vzz_1e21_V_per_m2": -0.99, "asymmetry": 0.13, "Vzz_axis": "at 53° to its shortest bond (to Se)", "isotope": "45Sc", "quadrupole_coupling_size_MHz": 5.27, "highest_NQR_line_MHz": 1.13}, "Ti": {"Vzz_1e21_V_per_m2": -4.42, "asymmetry": 0.21, "isotope": "49Ti", "quadrupole_coupling_size_MHz": 26.4, "highest_NQR_line_MHz": 5.63}, "Se1": {"Vzz_1e21_V_per_m2": 3.67, "asymmetry": 0.82}, "Se2": {"Vzz_1e21_V_per_m2": -4.5, "asymmetry": 0.3}}}, "structure": {"cell": {"a": 14.099, "b": 3.819, "c": 6.72, "beta": 118.8}, "sites": [["Sc", "4i", 0.2591, 0, 0.2444], ["Ti", "2a", 0, 0, 0], ["Se", "4i", 0.1195, 0, 0.7948], ["Se", "4i", 0.3711, 0, 0.7128]], "relaxed_in": "r²SCAN", "starting_structure": "a calculated one from the Alexandria database"}, "ground_state": {"method": "r²SCAN", "program": "dft", "energy_above_hull_meV_per_atom": 20, "magnetic_order": "antiferromagnetic"}, "notes_on_the_results": {"notes": ["Where the asymmetry is near 1, Vzz's sign and axis say little.", "The remaining notes are on the crystal's structure and ground state.", "Without a U, the gap in r²SCAN of a compound with moments on an open d shell can be several times too narrow."]}, "run_times": {"this_property": ["r²SCAN single point with electric field gradients (14 atoms, 120 k-points, spin-polarised): 33 s on 16 vCPUs (AMD EPYC)."]}}